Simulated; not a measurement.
{"fragment": "Si", "formula": "Si", "face": "Mo(111)", "about": "Part of a network of reactions for the thermal atomic layer deposition of Mo on itself. The slab was cut from the crystal at rev-vdW-DF2's lattice (a = 3.149 Å), and is 9.7 Å thick, with its lowest 50% of atoms held. In rev-vdW-DF2 its surface energy is 8% above that of the lowest face that was tried, (110). In rev-vdW-DF2's tests of this slab with Cl, CO and an adatom, a finer k-mesh than the energies' moved an energy of adsorption by up to 0.03 eV (1.5%), a wider cell (where the site was the same) by 0.010 eV (0.6%), and more held layers by 0.06 eV (3.7%), where the percentages are of those energies' mean size.", "method": "Plane-wave PAW DFT. rev-vdW-DF2 made the structures and vibrations, from starts that learned potentials proposed, and r²SCAN+rVV10, optB88-vdW and RPBE are single points on those structures. optB88-vdW is close kin to rev-vdW-DF2, so their agreement shows little, and RPBE has no dispersion, so it binds large fragments too weakly. A star marks what is adsorbed. Each fragment is alone in its cell on a clean face, where a film that grows is crowded and rough. Energies are electronic, with no zero-point energy unless they say so. The slab is Mo84, with its lowest 42 atoms held, in a cell of 1.20 nm² by 22.5 Å, with a dipole correction. Its k-mesh is 2×2 shifted for structures and 3×3 shifted for energies, which are extrapolated from a Gaussian smearing of 0.2 eV. Each energy had a search for lower electronic states. rev-vdW-DF2's also tested for a magnet, and the other methods have spin only where it found one. Free molecules and solids were relaxed in rev-vdW-DF2 too, in cells and meshes of their own, and each method has one cutoff for them and the slab. Atoms count as bonded within 1.22 times the sum of their covalent radii plus 0.1 Å, and hollows of different stacking aren't told apart. Wavenumbers are with the slab held still, so by the reduced mass the stretch of a bond to one of its atoms is too low, by up to about half where that atom is much the lighter.", "search": "The learned potential PET-MAD relaxed 32 starts, which were made by docking it at random sites. Another learned potential relaxed 48 more starts. DFT relaxed 1 of the proposed structures.", "known_errors": ["Against 9 binding energies of H, O and small molecules on Ru, Rh and Ir, derived from measurements, the mean absolute error was 0.33 eV (29% of the mean size) in rev-vdW-DF2, 0.49 (43%) in r²SCAN+rVV10, 0.33 (29%) in optB88-vdW and 0.29 (25%) in RPBE. In rev-vdW-DF2, all of them were too strong. RPBE's error is mostly that of NH₃ and two alkanes, which it binds too weakly or not at all. In rev-vdW-DF2, 7 differences between them of over 0.2 eV (0.61 on average) were 25% off, and 100% had the right sign. So rev-vdW-DF2 missed our pass mark (0.2 eV and 25%, with differences under 50% off and 85% right in sign). Trends between faces are barely tested. No measured case had a halogen, a precursor or a large ligand, or was on Mo or a compound.", "No measured case had B, Si, P, a bare cluster or a C–C scission, and the error in an energy of formation grows with each atom.", "A random 75 early fragments were searched again, about three times as hard and from another seed. In rev-vdW-DF2 that found a state over 0.1 eV lower (3% of a mean formation energy) in 6 of them, by at most 0.8 eV. The larger ones among them had had about 50 to 65 starts on PET-MAD, where later ones have 112."], "formation_energy_eV": {"reaction": "SiH4(g) → Si* + 2 H2(g)", "rev-vdW-DF2": -1.89, "r²SCAN+rVV10": -2.07, "optB88-vdW": -1.71, "RPBE": -1.67, "range": "0.40 eV, 22% of their mean size (0.36 eV without RPBE)", "signs": "agree"}, "in_rev-vdW-DF2": {"bonded": "Si to 7 Mo", "bonds_to_the_slab_Å": {"Si1–Mo(s)": [2.5, 2.68, 2.68, 2.69, 2.95, 2.95, 2.96]}, "bader_charge_e": -0.48, "work_function_eV": {"clean": 4.27, "with_it": 4.37}, "d_band_centre_of_the_bonded_atoms_when_clean_eV": -0.17, "largest_move_of_a_slab_atom_Å": 0.24, "wavenumbers_cm-1": "185 186 294", "structure_Å": "Si1 0.00 0.00 0.82; Mo(s) 0.01 0.00 -1.68; Mo(s) -2.50 0.49 -0.67; Mo(s) 0.84 -2.41 -0.67; Mo(s) 1.68 1.92 -0.68; Mo(s) -0.84 2.43 0.04; Mo(s) 2.52 -0.48 0.04; Mo(s) -1.68 -1.94 0.04"}, "run_times": ["a search for a fragment's poses with the learned potential PET-MAD (85 atoms): 81 s on 16 vCPUs (Intel Xeon).", "relaxations with a learned potential, and not DFT (85 atoms): 3 s on one shared H100.", "rev-vdW-DF2 relaxation of a slab, 2 runs (84 to 85 atoms): 71 to 87 s each on 16 vCPUs (Intel Xeon).", "rev-vdW-DF2 single point on a slab, with a search for lower electronic states, 3 runs (84 to 85 atoms): 91 to 613 s each on 16 vCPUs (AMD EPYC, Intel Xeon).", "r²SCAN+rVV10 single point on a slab, with a search for lower electronic states, 2 runs (84 to 85 atoms): 193 to 209 s each on 16 vCPUs (AMD EPYC).", "optB88-vdW single point on a slab, with a search for lower electronic states, 2 runs (84 to 85 atoms): 98 to 125 s each on 16 vCPUs (Intel Xeon).", "RPBE single point on a slab, with a search for lower electronic states, 2 runs (84 to 85 atoms): 43 to 228 s each on 16 vCPUs (AMD EPYC, Intel Xeon).", "rev-vdW-DF2 force constants of an adsorbate by finite differences in the DFT code (85 atoms): 246 s on 16 vCPUs (Intel Xeon)."]}